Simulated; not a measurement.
{"formula": "Ni2VGa", "space_group": "Fm-3m", "property": "relaxed structure and ground state", "method": {"name": "r²SCAN", "program": "VASP 6.6.1", "in_general": "The crystal is relaxed with density functional theory in VASP, a plane-wave PAW code, using r²SCAN, a meta-GGA functional, with spin. DFT starts from a learned potential's guess (PET-MAD or PET-OMat) where that lies near the starting structure, and from the starting structure too where the guess goes far. A few collinear magnetic orders are tried wherever a moment survives, and the relaxation keeps the starting symmetry unless such an order lowers it. All this is at 0 K, for perfectly ordered crystals, without zero-point energy, spin–orbit coupling, a Hubbard U or long-range dispersion forces. VASP gives the energies, forces and stresses, and our own optimiser moves the atoms and the cell, with the stress corrected for the finite cutoff."}, "structure": {"cell": {"a": 5.74}, "sites": [["Ni", "8c", 0.25, 0.25, 0.25], ["V", "4a", 0, 0, 0], ["Ga", "4b", 0.5, 0.5, 0.5]], "relaxed_in": "r²SCAN", "starting_structure": "a measured one from the Crystallography Open Database", "before_relaxation": {"space_group": "Fm-3m", "cell": {"a": 5.806}, "sites": [["Ni", "8c", 0.25, 0.25, 0.25], ["V", "4a", 0, 0, 0], ["Ga", "4b", 0.5, 0.5, 0.5]]}}, "values": {"volume_Å3_per_atom": 11.82, "density_g_per_cm3": 8.36, "formation_energy_eV_per_atom": -0.303, "cohesive_energy_eV_per_atom": 4.49, "band_gap_eV": 0.0, "magnetic_order": "none"}, "measured": ["Measured at an unlisted temperature: a = 5.806 Å (Dopovidi Akademii Nauk Ukrains'koi RSR, page 1329, 1962; COD 1522462). The relaxed volume is 3.4% smaller."], "notes_on_the_results": {"notes": ["Relaxed Ni₂VGa: space group Fm-3m, 4 atoms in the primitive cell, 11.82 Å³ per atom, 8.36 g/cm³", "Neighbours: Ni has 4 V at 2.49 Å, 4 Ga at 2.49 Å and 6 Ni at 2.87 Å. V has 8 Ni at 2.49 Å and 6 Ga at 2.87 Å. Ga has 8 Ni at 2.49 Å and 6 V at 2.87 Å.", "Formation energy: −0.303 eV per atom, from ferromagnetic fcc Ni (space group Fm-3m), bcc V (space group Im-3m) and α-Ga (space group Cmce).", "Cohesive energy: 4.49 eV per atom, from free atoms. The elements' own are Ni 4.63, V 4.65, Ga 2.84. These all leave out spin–orbit coupling, which usually lowers a free atom's energy more than a bound one's, and so would probably lower the crystal's cohesive energy by up to about 0.07 eV per atom.", "Magnetism: no moments. No lower state came from starting with parallel or opposed spins.", "Band gap (r²SCAN): none, so it is a metal. The density of states at the Fermi level, averaged over about 0.1 eV, is 0.71 per eV per atom."]}, "run_times": {"this_calculation": ["VASP, r²SCAN single point, 7 runs (light settings): from 52 s (4 atoms, 8×8×8 k-mesh) to 55 min (8 atoms, 256 k-points, spin-polarised) on 4 vCPUs (Intel Xeon), summing to 2.1 h.", "The learned potential PET-OMat, finite-difference Hessian to precondition DFT's relaxation, 2 runs (4 atoms): 8 s each on 4 vCPUs (Intel Xeon).", "VASP, r²SCAN relaxation (4 atoms, 432 k-points, 2 steps): 77 s on 4 vCPUs (Intel Xeon).", "VASP, r²SCAN relaxation (4 atoms, 13×13×13 k-mesh, 2 steps): 1.8 min on 16 vCPUs (AMD EPYC).", "VASP, r²SCAN single point with band energies (4 atoms, 1,024 k-points, bands at 96 k-points): 2.0 min on 4 vCPUs (Intel Xeon).", "Together these used 9.0 vCPU-hours."]}}